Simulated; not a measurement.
{"formula": "FePt5Ag2", "space_group": "I4/mmm", "property": "orbital make-up of the electronic states", "method": {"name": "r²SCAN, with Löwdin's projections of the states", "program": "our DFT code", "known_error": "In our tests on 61 crystals, our DFT code and VASP agreed within 0.05 eV on a centre and 1 point on a share nine times in ten, but another choice of orbitals often changes a share by 10 to 60% of itself, and typically moves a centre by 0.1 eV, or by 0.3 for an early metal's d and 0.7 for a metal's p."}, "notes": ["Our DFT code projects the states on free atoms' orbitals, made orthogonal by Löwdin's method, and our own script averages over energy, so counts and shares are approximate.", "A shell's centre is the mean energy of the middle 80% of its filled states, over all its element's atoms, and its marks are the means around their 10% and 90% points. Its count includes its share of the bonds, so a formally empty shell has one too.", "Energies are from the Fermi level, and states are counted down to −12 eV. A shell may have gaps between its marks, so its centre is a mean and needn't be a level. Weight in a distant band can pull a mark far out, and the centre too.", "Densities of states are of both spins, and are converged to about 5%, except beside narrow peaks and in dips. Those at the Fermi level are averaged over about 0.1 eV, so beside a steep edge they take in its tail.", "The rest of the states lies in shells that aren't named, such as most elements' outer s, or in no orbital, as between the atoms. Most metals' empty p shells aren't projected on, so their neighbours' counts and shares take in part of that weight.", "These states are calculated without spin–orbit coupling, which would split Pt 5d.", "The remaining notes are on the crystal's structure and ground state.", "r²SCAN puts the magnetic metals Cr, Fe and Co too low in energy beside many of their compounds, so one that has been made can seem unstable, most of all where that element is among its competing phases.", "r²SCAN can give a metal moments that are too large, or that the real one lacks, and can choose the wrong order."], "structure": {"cell": {"a": 3.953, "c": 15.793}, "sites": [["Fe", "2a", 0, 0, 0], ["Pt", "2b", 0, 0, 0.5], ["Pt", "8g", 0, 0.5, 0.1169], ["Ag", "4e", 0, 0, 0.2505]], "relaxed_in": "r²SCAN", "starting_structure": "a calculated one from the Alexandria database"}, "values": {"filled_shells": {"Fe 3d": {"electrons_per_atom": 6.4, "centre_eV": -4.1, "lower_mark_eV": -6.1, "upper_mark_eV": -1.3}, "Pt 5d": {"electrons_per_atom": 9.0, "centre_eV": -3.32, "lower_mark_eV": -6.0, "upper_mark_eV": -1.0}, "Ag 4d": {"electrons_per_atom": 9.8, "centre_eV": -4.49, "lower_mark_eV": -6.0, "upper_mark_eV": -2.5}}, "states_at_the_fermi_level_per_eV_per_atom": 0.48, "mean_states_per_eV_per_atom_in_ranges_from_the_fermi_level": {"−1.5 to 0 eV": 0.9, "−0.3 to 0 eV": 0.56, "0 to 0.3 eV": 0.61, "0 to 1.5 eV": 0.62}, "shares_at_the_fermi_level_percent": {"Pt 5d": 66, "Fe 3d": 13, "Ag 4d": 4, "the rest": 17}, "states_at_the_fermi_level_per_eV_per_atom_of_its_element": {"Fe 3d": 0.5, "Pt 5d": 0.51, "Ag 4d": 0.069}}, "ground_state": {"method": "r²SCAN", "program": "our DFT code", "energy_above_hull_meV_per_atom": 41, "magnetic_order": "ferromagnetic"}, "notes_on_the_results": {"notes": ["Within 1.5 eV of the Fermi level the density of states, per eV and atom and averaged over about 0.1 eV, is highest (1.67) at the lower end of that range. Within 1.5 eV of the Fermi level it is lowest (0.34) at the upper end of that range."]}, "run_times": {"this_property": ["Our DFT code, r²SCAN single point with density of states (8 atoms, 9×9×9 k-mesh, 17×17×17 k-mesh for the density of states, spin-polarised): 50 s on 16 vCPUs (AMD EPYC)."]}}